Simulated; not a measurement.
{"formula": "MnF2", "space_group": "Pbcn", "property": "dielectric response", "method": {"name": "r²SCAN+U (U = 1.7 eV on Mn) finite displacements for the vibrations and the Born charges, by forces and Berry phases, and HSE06 perturbation theory for the electronic permittivity, at 0 K, in its magnetic order", "program": "dft", "known_error": "In our tests of this method on magnetic insulators in which HSE06 gave a value, most of them with a U, the electronic permittivity was typically 5% from the measured one (12 crystals, whose mean errors reached 10%), and the static one typically 7% (15, many measured at room temperature, whose mean errors reached 21%)."}, "notes": ["Perturbation theory here doesn't take r²SCAN with spin, so the electronic permittivity is HSE06's, on the same structure.", "The indices and the reflectance, at normal incidence, hold well below the gap and above the vibrations, and the polarisability is by Clausius and Mossotti's relation. A single permittivity is a mean over directions, and the single index and the reflectance follow from the mean electronic permittivity. The principal indices are listed lowest first, and the birefringence is their spread.", "Tensors have x along a and y in the plane of a and b, and a Born tensor is that of the atom at its site's listed position, with a row for each direction of the field.", "The listed frequencies are harmonic, at Γ and transverse, with each degenerate set given once. Stability away from Γ wasn't calculated.", "The remaining notes are on the crystal's structure and ground state.", "In our tests on five chlorides and bromides, the gap in r²SCAN with a U was up to 1.5 eV too narrow. We have tested no fluoride, whose gap may be several eV too narrow.", "r²SCAN+U can choose the wrong magnetic order, or give one to a crystal that really has none."], "structure": {"cell": {"a": 4.956, "b": 5.817, "c": 5.364}, "sites": [["Mn", "4c", 0, 0.1708, 0.25], ["F", "8d", 0.2285, 0.1059, 0.5789]], "relaxed_in": "r²SCAN+U (U = 1.7 eV on Mn)", "starting_structure": "a calculated one from the Materials Project"}, "values": {"static_permittivity": 8.04, "electronic_permittivity": 2.31, "ionic_permittivity": 5.74, "refractive_index": 1.52, "principal_refractive_indices": [1.515, 1.516, 1.526], "birefringence": 0.012, "reflectance_below_the_gap": 0.042, "electronic_polarisability_Å3_per_formula_unit": 2.8, "static_permittivity_tensor": [[7.94, 0, 0], [0, 7.38, 0], [0, 0, 8.8]], "electronic_permittivity_tensor": [[2.3, 0, 0], [0, 2.29, 0], [0, 0, 2.33]], "born_charges_e": [{"site": "Mn", "mean": 2.34, "tensor": [[2.31, 0, -0.09], [0, 2.31, 0], [-0.06, 0, 2.41]]}, {"site": "F", "mean": -1.17, "tensor": [[-1.15, -0.32, -0.25], [-0.34, -1.16, 0.02], [-0.24, 0.06, -1.2]]}], "infrared_active_frequencies_cm-1": [88, 129, 168, 168, 234, 282, 302, 316, 331, 367, 406], "permittivity_that_each_adds": [0.91, 1.02, 0.91, 0.19, 0.57, 0.01, 0.13, 0.76, 0.67, 0.55, 0.03], "other_optical_frequencies_cm-1": [97, 107, 139, 148, 167, 167, 172, 178, 195, 197, 230, 256, 266, 289, 296, 299, 323, 385, 391, 397, 417, 473], "highest_polar_longitudinal_frequency_cm-1": 508}, "measured": ["Measured on MnF2 (rutile, P42/mnm): electronic permittivity 2.25 (single crystal, along c, infrared reflectivity).", "Measured on MnF2 (rutile, P42/mnm): highest zone-centre phonon 476 cm⁻¹ (single crystal, 298 K, B2g, highest Raman-active mode; infrared modes not listed, Raman scattering).", "Measured on MnF2 (rutile, antiferromagnetic, P42/mnm): highest zone-centre phonon 480.5 cm⁻¹ (5 K, Raman scattering).", "Measured on MnF2 (P42/mnm): highest zone-centre phonon 476 cm⁻¹ (polarized Raman scattering at room temperature).", "Measured on MnF2 (P42/mnm): refractive index 1.4 (single crystal, at 6000 nm).", "Measured on MnF2 (rutile, P42/mnm): refractive index 1.476 (single crystal).", "Measured on MnF2 (P42/mnm): size of the birefringence 0.029 (at 632 nm)."], "ground_state": {"method": "r²SCAN+U", "program": "dft", "energy_above_hull_meV_per_atom": 0, "magnetic_order": "antiferromagnetic"}, "notes_on_the_results": {"notes": ["Of the 5.74 that the ions add to the mean permittivity, 1.02 comes from the vibration at 129 cm⁻¹ (kinetic energy 75% F and 25% Mn), 0.91 from that at 168 cm⁻¹ (82% F and 18% Mn) and 0.91 from that at 88 cm⁻¹ (88% F and 12% Mn). The polar vibrations' mean frequency, weighted by what each adds and taken over inverse squares, is 152 cm⁻¹.", "The lowest optical vibration's kinetic energy is 88% F and 12% Mn, and the highest one's 98% F.", "The structure's symmetry forbids piezoelectricity.", "For comparison, the crystal was relaxed again and calculated wholly in PBEsol, with a U of 3.9 eV on Mn. Its volume there is 0.9% larger. Its gap on the k-mesh is then 3.53 eV. That gives a mean electronic permittivity of 2.51 and a static one of 8.47, with the lowest vibration at 90 cm⁻¹. That relaxation, and any run in PBEsol with phonons or Berry phases, count in this record's times, but not in its values."]}, "run_times": {"this_property": ["r²SCAN+U finite-difference Γ-point phonons with their ground state (12 atoms, 72 k-points, spin-polarised): 90 s on 16 vCPUs (AMD EPYC).", "r²SCAN+U single point with Berry-phase polarisation (12 atoms, 100 k-points, spin-polarised): 18 s on 4 vCPUs (AMD EPYC).", "r²SCAN+U single point with Berry-phase polarisation, 9 runs (12 atoms, 100 k-points, spin-polarised): 9 to 18 s each on 16 vCPUs (AMD EPYC), summing to 1.8 min.", "HSE06 single point (12 atoms, 3×3×3 k-mesh, spin-polarised): 16 s on 16 vCPUs (AMD EPYC).", "HSE06 DFPT permittivity and Born charges with their ground state (12 atoms, 3×3×3 k-mesh, further k-points of its own for the field's response, spin-polarised): 2.5 min on 16 vCPUs (AMD EPYC).", "PBEsol+U single point, 2 runs (12 atoms, spin-polarised): 8 s (72 k-points) and 29 s (240 k-points) on 4 vCPUs (AMD EPYC).", "PBEsol+U relaxation (12 atoms, 72 k-points, spin-polarised, 6 steps): 10 s on 16 vCPUs (AMD EPYC).", "PBEsol+U single point with band energies, 3 runs (12 atoms, 240 k-points, spin-polarised): from 9 s (bands at 27 k-points) to 17 s (bands at 128 k-points) on 16 vCPUs (AMD EPYC), summing to 38 s.", "PBEsol+U DFPT Γ-point phonons, permittivity and Born charges with their ground state (12 atoms, 72 k-points, further k-points of its own for the field's response, spin-polarised): 50 s on 16 vCPUs (AMD EPYC).", "Together these used 2.1 vCPU-hours."]}}